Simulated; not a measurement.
{"formula": "C16H24N2NiO10S2", "space_group": "P-1", "property": "orbital make-up of the electronic states", "method": {"name": "r²SCAN+rVV10, with Löwdin's projections of the states", "program": "our DFT code", "known_error": "In our tests on 61 crystals, our DFT code and VASP agreed within 0.05 eV on a centre and 1 point on a share nine times in ten, but another choice of orbitals often changes a share by 10 to 60% of itself, and typically moves a centre by 0.1 eV, or by 0.3 for an early metal's d and 0.7 for a metal's p."}, "notes": ["Our DFT code projects the states on free atoms' orbitals, made orthogonal by Löwdin's method, and our own script averages over energy, so counts and shares are approximate.", "A shell's centre is the mean energy of the middle 80% of its filled states, over all its element's atoms, and its marks are the means around their 10% and 90% points. Its count includes its share of the bonds, so a formally empty shell has one too.", "What a shell has below the lowest energy that is counted, as in the 2s bands of N, O and F, is left out, so its count can be short.", "Energies are from the valence-band top, and states are counted down to −12 eV. A shell may have gaps between its marks, so its centre is a mean and needn't be a level. Weight in a distant band can pull a mark far out, and the centre too.", "The shares of the highest filled and the lowest empty state are means over any states that are degenerate with them. Those within 0.3 eV can differ, since a flatter band nearby can outweigh that state.", "The rest of the states lies in shells that aren't named, such as most elements' outer s, or in no orbital, as between the atoms. Most metals' empty p shells aren't projected on, so their neighbours' counts and shares take in part of that weight.", "The remaining notes are on the crystal's structure and ground state.", "Without a U, the gap in r²SCAN+rVV10 of a compound with moments on an open d shell can be several times too narrow.", "r²SCAN+rVV10 can choose the wrong magnetic order, or give one to a crystal that really has none."], "caution": "The crystal's structure or ground state is in some doubt; see the notes after the results.", "values": {"filled_shells": {"N 2p": {"electrons_per_atom": 2.2, "centre_eV": -6.73, "lower_mark_eV": -8.9, "upper_mark_eV": -2.6}, "H 1s": {"electrons_per_atom": 0.6, "centre_eV": -6.38, "lower_mark_eV": -9.6, "upper_mark_eV": -3.4}, "Ni 3d": {"electrons_per_atom": 8.2, "centre_eV": -1.17, "lower_mark_eV": -4.3, "upper_mark_eV": -0.2}, "C 2p": {"electrons_per_atom": 2.7, "centre_eV": -5.39, "lower_mark_eV": -9.0, "upper_mark_eV": -2.0}, "O 2p": {"electrons_per_atom": 4.8, "centre_eV": -4.09, "lower_mark_eV": -8.2, "upper_mark_eV": -1.1}, "S 3p": {"electrons_per_atom": 3.8, "centre_eV": -3.03, "lower_mark_eV": -6.9, "upper_mark_eV": -0.3}}, "shares_within_0.3_eV_of_the_valence_band_top_percent": {"Ni 3d": 41, "O 2p": 24, "S 3p": 19, "C 2p": 10, "N 2p": 3, "H 1s": 1, "the rest": 2}, "shares_within_0.3_eV_of_the_conduction_band_bottom_percent": {"C 2p": 60, "N 2p": 21, "O 2p": 10, "S 3p": 2, "Ni 3d": 1, "H 1s": 1, "the rest": 5}, "shares_of_the_highest_filled_state_percent": {"S 3p": 51, "C 2p": 20, "O 2p": 18, "N 2p": 7, "H 1s": 3, "Ni 3d": 1, "the rest": 1}, "shares_of_the_lowest_empty_state_percent": {"C 2p": 60, "N 2p": 22, "O 2p": 10, "H 1s": 2, "the rest": 6}, "other_spins_edge_below_the_valence_band_top_eV": 0.0, "other_spins_edge_above_the_conduction_band_bottom_eV": 0.0, "top_and_bottom_have_opposite_spins": true}, "structure": {"cell": {"a": 4.741, "b": 8.497, "c": 13.005, "alpha": 86.84, "beta": 78.58, "gamma": 86.1}, "sites": [["N", "2i", 0.2704, 0.7272, 0.7078], ["H", "2i", 0.0749, 0.5708, 0.3296], ["H", "2i", 0.1121, 0.1405, 0.1607], ["H", "2i", 0.1566, 0.7695, 0.0962], ["H", "2i", 0.2075, 0.4148, 0.4834], ["H", "2i", 0.2066, 0.6703, 0.8666], ["H", "2i", 0.2173, 0.1666, 0.5826], ["H", "2i", 0.3026, 0.839, 0.2885], ["H", "2i", 0.3909, 0.0404, 0.1121], ["H", "2i", 0.3699, 0.5264, 0.1518], ["H", "2i", 0.3878, 0.3339, 0.6134], ["H", "2i", 0.4374, 0.7978, 0.0057], ["H", "2i", 0.4546, 1.0071, 0.3201], ["Ni", "1a", 0, 0, 0], ["C", "2i", 0.2576, 0.4856, 0.3201], ["C", "2i", 0.2653, 0.1361, 0.7906], ["C", "2i", 0.3329, 0.4, 0.4053], ["C", "2i", 0.3424, 0.6439, 0.7917], ["C", "2i", 0.4159, 0.2082, 0.5991], ["C", "2i", 0.4227, 0.4627, 0.2205], ["C", "2i", 0.4287, 0.7072, 0.6086], ["C", "2i", 0.4998, 0.1187, 0.6937], ["O", "2i", 0.0499, 0.8296, 0.7184], ["O", "2i", 0.049, 0.2273, 0.7878], ["O", "2i", 0.2304, 0.1086, 0.0917], ["O", "2i", 0.2305, 0.7862, 0.0191], ["O", "2i", 0.3077, 0.0549, 0.8726], ["S", "2i", 0.2972, 0.8262, 0.5136]], "relaxed_in": "r²SCAN+rVV10", "starting_structure": "a measured one from the Crystallography Open Database"}, "ground_state": {"method": "r²SCAN+rVV10", "program": "our DFT code", "energy_above_hull_meV_per_atom": 222, "magnetic_order": "ferromagnetic", "kind_of_order_is_decided_in_this_method": false}, "notes_on_the_results": {"notes": ["The remaining notes are on the crystal's structure and ground state.", "The magnetic order is undecided, since the lowest states are too close to rank with confidence."]}, "run_times": {"this_property": ["Our DFT code, r²SCAN+rVV10 single point with density of states (55 atoms, 54 k-points, 420-point k-mesh for the density of states, spin-polarised): 7.1 min on 16 vCPUs (AMD EPYC)."]}}